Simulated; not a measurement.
{"formula": "PuH2Br6", "space_group": "C2/c", "property": "refractive index and optical absorption", "method": {"name": "r²SCAN+rVV10 by independent particles, moved to HSE06's gap, without excitons, local fields, phonons or spin–orbit coupling", "program": "dft", "known_error": "We have no test on magnets, and in our tests on 54 other crystals with direct gaps over 1.2 eV, it missed the refractive index measured below the gap by 3% on average."}, "notes": ["Spin–orbit coupling, which is left out, splits a partly filled f shell, and may change the gap and this spectrum markedly.", "The onsets share the error of HSE06's gap. We have no test on such magnets, and in our tests on four magnetic dioxides of actinides HSE06 missed the measured gap by 0.3 eV on average.", "The remaining notes are on the crystal's structure and ground state.", "A partly filled 5f shell has several states in r²SCAN, and a calculation can end in one that is up to 0.1 eV per atom above the lowest, with another gap and another ranking of the magnetic orders.", "r²SCAN puts the filled 5f levels of plutonium too high and the empty ones too low, so the real gap may be much wider than r²SCAN's, as it was by 1.5 to 2 eV in our tests of three dioxides.", "r²SCAN+rVV10 can choose the wrong magnetic order, or give one to a crystal that really has none."], "caution": "Some of these results are doubtful; see the notes after them.", "structure": {"cell": {"a": 13.103, "b": 11.801, "c": 6.747, "beta": 97.12}, "sites": [["Pu", "4e", 0, 0.1128, 0.25], ["H", "8f", 0.1214, 0.5238, -0.0411], ["Br", "8f", 0.1189, 0.0715, 0.6198], ["Br", "8f", 0.1275, 0.2605, 0.1186], ["Br", "8f", 0.1293, 0.4065, 0.6348]], "relaxed_in": "r²SCAN+rVV10", "starting_structure": "a calculated one from the Alexandria database"}, "values": {"refractive_index_at_long_wavelengths": 2.01, "electronic_permittivity": 4.05, "refractive_index_at_589_nm": 2.24, "refractive_index_at_589_nm_by_polarisation": {"at 48° from c": 2.13, "at 41° from a": 2.23, "along b": 2.4}, "birefringence_at_long_wavelengths": 0.149, "birefringence_at_589_nm": 0.267, "abbe_number": null, "onset_of_direct_absorption_at_1_per_μm_eV": 1.69, "onset_above_band_gap_eV": 0.07, "onset_of_direct_absorption_at_10_per_μm_eV": 2.13, "direct_absorption_at_589_nm_per_μm": 8.8, "efficiency_of_an_ideal_solar_cell_0.5_μm_thick_by_direct_absorption_percent": 27.9}, "ground_state": {"method": "r²SCAN+rVV10", "program": "dft", "energy_above_hull_meV_per_atom": 36, "magnetic_order": "antiferromagnetic", "kind_of_order_is_decided_in_this_method": false}, "notes_on_the_results": {"notes": ["Every transition is moved up by 0.82 eV, which makes the least direct gap 1.63 eV, as in HSE06. That is also its band gap, to within 0.02 eV.", "The transition across r²SCAN+rVV10's least direct gap is forbidden or nearly so: its Kane energy 2|p|²/m is under 0.01 eV. No transition at that point up to 3.0 eV higher has a mean Kane energy of 1 eV.", "Some polarisation reaches 1 per μm at 1.68 eV, and at 1.82 eV all of them do, a spread of 0.13 eV. The first polarisation lies along b and the last along a, 90° apart.", "Up to 9 eV, the mean ε₂, smoothed by 0.1 eV, has 5 peaks, of which the lowest in energy and the most prominent are 1.9 at 2.2 eV, 1.6 at 4.9 eV, 2.3 at 6.1 eV and 3.2 at 7.7 eV.", "Light of 589 nm lies above the direct gap, so the index there is the real part of a complex one, which we haven't tested and which can change fast with the wavelength. The mean index doesn't rise from 656 nm to 486, where it is 2.26 and 1.91, so it has no Abbe number.", "Sunlight (AM1.5G) offers 24.8 mA/cm² above the band gap of 1.62 eV, of which a film 500 nm thick on a mirror, with no reflection at its front, absorbs 23.0. With only the radiative loss of a perfect absorber with that gap, a film's efficiency would be 27.9%. That is as uncertain as the absorption near the edge.", "The shift exceeds the gap that it corrects, so the strength of the absorption near the edge is uncertain. Where that absorption is strong, the index is uncertain too, even at long wavelengths. In a magnet one shift for all transitions is crude, and those within an ion's own shell, which colour many such crystals, are missing. Local fields would lower the index and the absorption most for light polarised perpendicular to its chains. With Pu, spin–orbit coupling could lower the edge by anything from almost nothing to about 1.2 eV, and no value from this spectrum is corrected for that. If p, d or f levels of Pu form a band edge, spin–orbit coupling mixes them, which can brighten a weak or forbidden transition, though not one that parity forbids, and can shrink the spread between polarisations. r²SCAN+rVV10 misplaces the f levels of Pu, so the transitions from or to them are unreliable.", "The remaining notes are on the crystal's structure and ground state.", "The ground state's moments on plutonium are the spins alone, without the orbital moments that spin–orbit coupling brings. The real moments on plutonium, and their order, may be quite different, or they may vanish.", "The magnetic order is undecided, since the lowest states are too close to rank with confidence."]}, "run_times": {"this_property": ["HSE06 single point with band energies, 2 runs (36 atoms, 6 k-points, bands at 10 k-points, spin-polarised): 20 to 30 min each on 32 vCPUs.", "PBEsol+U single point, 2 runs (36 atoms, 4 k-points, spin-polarised): 44 s to 6.3 min each on 4 vCPUs (Intel Xeon).", "PBEsol+U search for the lowest filling of the orbitals (36 atoms, 4 k-points, spin-polarised, light settings): 14 min on 4 vCPUs (Intel Xeon).", "r²SCAN+rVV10 single point with independent-particle optics, 2 runs (36 atoms, 48 k-points, spin-polarised): 3.7 min (1 k-point for the optics, 104 empty bands) and 3.4 h (230 empty bands, k·p interpolation between the k-points) on 16 vCPUs (Intel Xeon).", "Together these used 84 vCPU-hours."]}}